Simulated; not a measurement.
{"formula": "Al2TeO6", "space_group": "P4_2/mnm", "property": "surface energy and band edges", "of": {"face": "(1 0 0)", "termination": "3 O, with Al2Te at 0.87 Å beneath it as cut"}, "method": {"name": "r²SCAN on a slab, with HSE06 for the band edges that are marked so", "program": "dft", "known_error": "In our tests on ten faces, ionisation energies were on average 0.4 eV off in HSE06 and 0.8 in r²SCAN, and up to 1.1 and 1.7 too low (MgO), and seven faces' affinities 0.3 and 0.4 eV off on average, and up to 0.9 and 1.2; the surface energy is untested."}, "notes": ["The band edges are the crystal's own, and leave out the face's states in the gap.", "The cut breaks 10.3 Al–O (1.91 Å) and 5.1 Te–O (1.93 Å) bonds per nm², for the two new faces together.", "The slab is bare and stoichiometric. A learned potential (PET-OMat) chose its cut and starting positions, from which r²SCAN relaxed it, with its middle held. A reconstruction may have been missed.", "The values leave out spin–orbit coupling.", "The remaining notes are on the crystal's structure and ground state.", "The gap in r²SCAN is typically 20 to 30% too narrow, by our tests."], "structure": {"cell": {"a": 4.455, "c": 8.724}, "sites": [["Al", "4e", 0, 0, 0.335], ["Te", "2a", 0, 0, 0], ["O", "4f", 0.3066, 0.3066, 0], ["O", "8j", 0.3038, 0.3038, 0.332]], "relaxed_in": "r²SCAN", "starting_structure": "a guess, made by putting other elements into another crystal's structure, and relaxing or resizing it with learned potentials", "slab": {"atoms": 90, "thickness_A": 22.3, "surface_cell": {"a": 4.46, "b": 8.72, "gamma": 90.0}}}, "values": {"surface_energy_J_per_m2": 1.72, "ionisation_energy_eV": 8.78, "electron_affinity_eV": 5.72, "ionisation_energy_hse06_eV": 9.7, "electron_affinity_hse06_eV": 5.46, "gap_at_face_eV": 1.88, "filled_surface_states_above_valence_top_eV": 0.7, "empty_surface_states_below_conduction_bottom_eV": 0.48, "tensile_surface_stress_averaged_over_directions_N_per_m": 1.5, "outer_atoms_move_out_from_slab_middle_A": {"O": 0.11}}, "ground_state": {"method": "r²SCAN", "program": "dft", "energy_above_hull_meV_per_atom": 0, "magnetic_order": "none"}, "run_times": {"this_property": ["The learned potential PET-OMat, first guess at the structure, which DFT may not use (18 atoms): 17 s on 4 vCPUs (AMD EPYC).", "The learned potential PET-OMat, screening and relaxations of candidate slabs, 3 runs (at most 128 atoms): from 3.1 min (1 face) to 8.2 min (12 faces) on 16 vCPUs (AMD EPYC), summing to 15 min.", "r²SCAN relaxation in a fixed cell, 6 runs (cell with vacuum): from 24 s (54 atoms, 8 k-points, 6 steps) to 51 s (108 atoms, 12 k-points, 6 steps) on 16 vCPUs, summing to 3.6 min.", "r²SCAN single point, 7 runs (cell with vacuum): from 21 s (54 atoms, 15 k-points) to 75 s (90 atoms, 15 k-points) on 16 vCPUs (Intel Xeon), summing to 5.2 min.", "r²SCAN single point, 5 runs: from 10 s (18 atoms, 90 k-points) to 36 s (54 atoms, 6 k-points, cell with vacuum) on 4 vCPUs (Intel Xeon), summing to 2.0 min.", "r²SCAN single point with band energies, 3 runs (cell with vacuum): from 64 s (90 atoms, 15 k-points, bands at 21 k-points) to 2.0 min (108 atoms, 20 k-points, bands at 16 k-points) on 16 vCPUs (Intel Xeon), summing to 4.9 min.", "r²SCAN single point with band energies (18 atoms, 75 k-points, bands at 1 k-point): 8 s on 4 vCPUs (Intel Xeon).", "HSE06 single point with band energies (18 atoms, 75 k-points, bands at 1 k-point): 19 s on 16 vCPUs (Intel Xeon).", "HSE06 single point, 3 runs (6 k-points, cell with vacuum): from 81 s (54 atoms) to 3.0 min (72 atoms) on 16 vCPUs (Intel Xeon), summing to 5.8 min.", "Together these used 9.3 vCPU-hours.", "These runs were for 3 cuts of its faces together."]}}